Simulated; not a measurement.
{"formula": "AgMnV2O7", "space_group": "C2", "property": "orbital make-up of the electronic states", "method": {"name": "r²SCAN+U (U = 1.7 eV on Mn and 1 eV on V), with Löwdin's projections of the states", "program": "our DFT code", "known_error": "In our tests on eleven compounds of Cr to Ni, VASP's U, which acts on other orbitals than our DFT code's, gave the d states 1 to 9 points more of the valence edge, in one made the lowest empty state another band's, and moved the d states' centre up by up to 0.4 eV and the anion's p down by up to 0.6 in the five where those were compared, while another choice of orbitals often changes a share by 10 to 60% of itself."}, "notes": ["Our DFT code projects the states on free atoms' orbitals, made orthogonal by Löwdin's method, and our own script averages over energy, so counts and shares are approximate.", "A shell's centre is the mean energy of the middle 80% of its filled states, over all its element's atoms, and its marks are the means around their 10% and 90% points. Its count includes its share of the bonds, so a formally empty shell has one too.", "What a shell has below the lowest energy that is counted, as in the 2s bands of N, O and F, is left out, so its count can be short.", "Energies are from the valence-band top, and states are counted down to −12 eV. A shell may have gaps between its marks, so its centre is a mean and needn't be a level. Weight in a distant band can pull a mark far out, and the centre too.", "The U lowers the filled states of the shell that it acts on and raises the empty ones, so these figures depend on its size.", "The shares of the highest filled and the lowest empty state are means over any states that are degenerate with them. Those within 0.3 eV can differ, since a flatter band nearby can outweigh that state.", "The rest of the states lies in shells that aren't named, such as most elements' outer s, or in no orbital, as between the atoms. Most metals' empty p shells aren't projected on, so their neighbours' counts and shares take in part of that weight.", "The remaining notes are on the crystal's structure and ground state.", "In our tests on oxides, the gap in r²SCAN with a U missed measured ones by 0.5 eV on average, and was about as often too wide as too narrow.", "r²SCAN+U can choose the wrong magnetic order, or give one to a crystal that really has none."], "caution": "The crystal's structure or ground state is in some doubt; see the notes after the results.", "values": {"filled_shells": {"Ag 4d": {"electrons_per_atom": 9.8, "centre_eV": -1.77, "lower_mark_eV": -4.0, "upper_mark_eV": -0.5}, "Mn 3d": {"electrons_per_atom": 4.8, "centre_eV": -4.16, "lower_mark_eV": -6.0, "upper_mark_eV": -1.4}, "V 3d": {"electrons_per_atom": 2.9, "centre_eV": -4.51, "lower_mark_eV": -5.8, "upper_mark_eV": -2.0}, "O 2p": {"electrons_per_atom": 4.8, "centre_eV": -3.74, "lower_mark_eV": -5.6, "upper_mark_eV": -1.6}}, "shares_within_0.3_eV_of_the_valence_band_top_percent": {"Ag 4d": 53, "O 2p": 32, "V 3d": 7, "Mn 3d": 4, "the rest": 3}, "shares_within_0.3_eV_of_the_conduction_band_bottom_percent": {"Mn 3d": 43, "O 2p": 27, "V 3d": 20, "Ag 4d": 2, "the rest": 7}, "shares_of_the_highest_filled_state_percent": {"Ag 4d": 43, "O 2p": 35, "Mn 3d": 11, "V 3d": 8, "the rest": 4}, "shares_of_the_lowest_empty_state_percent": {"Mn 3d": 38, "O 2p": 27, "V 3d": 22, "Ag 4d": 6, "the rest": 7}, "other_spins_edge_below_the_valence_band_top_eV": 0.07, "other_spins_edge_above_the_conduction_band_bottom_eV": 1.12, "top_and_bottom_have_opposite_spins": false}, "structure": {"cell": {"a": 7.399, "b": 8.299, "c": 4.862, "beta": 106.3}, "sites": [["Ag", "2a", 0, 0, 0], ["Mn", "2a", 0, 0.3985, 0], ["V", "4c", 0.2032, 0.7388, 0.4173], ["O", "2b", 0, 0.8189, 0.5], ["O", "4c", 0.1216, 0.2264, 0.2638], ["O", "4c", 0.1472, 0.5561, 0.257], ["O", "4c", 0.2299, 0.3659, 0.802]], "relaxed_in": "r²SCAN+U (U = 1.7 eV on Mn and 1 eV on V)", "starting_structure": "a calculated one from the Open Quantum Materials Database"}, "ground_state": {"method": "r²SCAN+U", "program": "our DFT code", "energy_above_hull_meV_per_atom": 10, "magnetic_order": "ferromagnetic"}, "notes_on_the_results": {"notes": ["The remaining notes are on the crystal's structure and ground state.", "The electrons with a U may settle in several states, and this is the lowest that a search found in this cell."]}, "run_times": {"this_property": ["Our DFT code, r²SCAN+U single point with density of states (11 atoms, 252 k-points, 1,452-point k-mesh for the density of states, spin-polarised): 94 s on 16 vCPUs (AMD EPYC)."]}}